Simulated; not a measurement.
{"formula": "Zr4PdAg", "space_group": "Cmmm", "property": "plasma frequency and Fermi velocity", "method": {"name": "r²SCAN", "program": "The DFT code and BoltzTraP2 26.3.1", "known_error": "In our tests on 28 metals, its plasma frequencies missed the measured ones by 13% in the median and were mostly too high, most of all in the magnets Fe and FeSn, at 1.7 and 2.6 times the measured."}, "notes": ["BoltzTraP2 interpolated the bands from 268 irreducible k-points. The sums over the Fermi surface are at 300 K, without spin–orbit coupling. The plasma frequency is Drude's, unscreened. All electrons are taken to have one mean free path λ, which isn't calculated. Correlations that make electrons heavier are left out."], "values": {"plasma_frequency_eV": 3.68, "rms_fermi_velocity_1e5_m_per_s": 5.23, "resistivity_times_mean_free_path_1e-16_ohm_m2": 20.8, "lowest_plasma_frequency_eV": 3.36, "highest_plasma_frequency_eV": 3.86, "resistivity_times_mean_free_path_along_best_axis_1e-16_ohm_m2": 19.2, "resistivity_times_mean_free_path_along_worst_axis_1e-16_ohm_m2": 24.0}, "structure": {"cell": {"a": 4.586, "b": 11.774, "c": 4.591}, "sites": [["Zr", "4i", 0, 0.3407, 0], ["Zr", "4j", 0, 0.1606, 0.5], ["Pd", "2a", 0, 0, 0], ["Ag", "2c", 0.5, 0, 0.5]], "relaxed_in": "r²SCAN", "starting_structure": "a calculated one from the Open Quantum Materials Database"}, "ground_state": {"method": "r²SCAN", "program": "dft", "energy_above_hull_meV_per_atom": 12, "magnetic_order": "none"}, "notes_on_the_results": {"notes": ["The plasma frequency is 3.86 eV along b, 3.81 along a and 3.36 along c, with a root mean square of 3.68. On their own k-mesh, these sums have 0.39 states per eV and atom at the Fermi level.", "The resistivity times λ is 19.2 × 10⁻¹⁶ Ω m² along b, 19.8 along a and 24.0 along c, with a harmonic mean of 20.8.", "The remaining notes are on the crystal's structure and ground state.", "The crystal lies 12 meV per atom above another structure of this formula, one from OQMD in space group P4/mmm."]}, "run_times": {"this_property": ["r²SCAN single point with band energies (6 atoms, 420 k-points, bands at 112 k-points): 16 s on 4 vCPUs (AMD EPYC).", "r²SCAN single point with band energies, 2 runs (6 atoms, 420 k-points): 8 s (bands at 268 k-points) and 11 s (bands at 320 k-points) on 16 vCPUs (AMD EPYC).", "BoltzTraP2, band interpolation and Boltzmann transport, 2 runs (6 atoms, 6 bands): 4 s (112 irreducible k-points) and 4 s (268 irreducible k-points) on 4 vCPUs (AMD EPYC).", "Together these used 6.7 vCPU-minutes."]}}